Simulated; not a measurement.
{"formula": "LaSc2Fe", "space_group": "P4/mmm", "property": "Bader charges", "method": {"name": "r²SCAN, with Bader's analysis of the density", "program": "our DFT code", "known_error": "In our tests on over 100 crystals, our DFT code's and VASP's mean charges of an element differed by 0.01 e in the median, and by about 0.3 e at most, in perchlorates, where our DFT code's match a calculation with all the electrons."}, "notes": ["A Bader charge is not an oxidation state: in a salt it's usually smaller, and in an alloy it also counts how the atoms share the space.", "Our own script averages the atoms' charges, and gives any maximum of the density on a bond between two like atoms of a non-metal or metalloid to those atoms.", "Electrons between the atoms, as in an electride, count as an atom's unless the density has a maximum there.", "The remaining notes are on the crystal's structure and ground state.", "r²SCAN puts the magnetic metals Cr, Fe and Co too low in energy beside many of their compounds, so one that has been made can seem unstable, most of all where that element is among its competing phases.", "r²SCAN can give a metal moments that are too large, or that the real one lacks, and can choose the wrong order."], "caution": "The crystal's structure or ground state is in some doubt; see the notes after the results.", "structure": {"cell": {"a": 3.28, "c": 8.788}, "sites": [["La", "1a", 0, 0, 0], ["Sc", "2h", 0.5, 0.5, 0.3274], ["Fe", "1b", 0, 0, 0.5]], "relaxed_in": "r²SCAN", "starting_structure": "a calculated one from the Alexandria database"}, "values": {"mean_charges_e": {"La": -0.24, "Sc": 1.13, "Fe": -2.01}, "mean_basin_volumes_Å3": {"La": 36.1, "Sc": 15.3, "Fe": 27.9}}, "ground_state": {"method": "r²SCAN", "program": "our DFT code", "energy_above_hull_meV_per_atom": 141, "magnetic_order": "ferromagnetic", "kind_of_order_is_decided_in_this_method": false}, "notes_on_the_results": {"notes": ["The remaining notes are on the crystal's structure and ground state.", "The magnetic order is undecided, since the lowest states are too close to rank with confidence."]}, "run_times": {"this_property": ["Our DFT code, r²SCAN single point with Bader charges (4 atoms, 2,312 k-points, spin-polarised): 74 s on 4 vCPUs (AMD EPYC)."]}}